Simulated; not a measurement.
{"formula": "SrCa3Ti4O12", "space_group": "Pm", "property": "band gap under pressure", "method": {"name": "r²SCAN, from cells of slightly less and more volume with the shape and atoms relaxed, at 0 K", "program": "dft", "known_error": "In our tests of r²SCAN on nine mostly stiff crystals without moments, the gap's dE/d ln V was on average 1.0 eV from the measured one and its dE/dP 7 meV per GPa, though a soft crystal's error per GPa can be many times that."}, "notes": ["The remaining notes are on the crystal's structure and ground state.", "The gap in r²SCAN is typically 20 to 30% too narrow, by our tests."], "caution": "Some of these results are doubtful; see the notes after them.", "structure": {"cell": {"a": 5.421, "b": 7.679, "c": 5.462, "beta": 89.87}, "sites": [["Sr", "1a", -0.0031, 0, -0.0026], ["Ca", "1a", 0.4854, 0, 0.5129], ["Ca", "1b", 0.497, 0.5, 0.4457], ["Ca", "1b", 0.9851, 0.5, 0.9358], ["Ti", "2c", 0.4865, 0.252, 0.9775], ["Ti", "2c", 0.9892, 0.2535, 0.4719], ["O", "1a", 0.5466, 0, 0.9554], ["O", "1a", 0.926, 0, 0.4778], ["O", "1b", 0.0665, 0.5, 0.4864], ["O", "1b", 0.4225, 0.5, 0.0045], ["O", "2c", 0.2179, 0.2267, 0.7586], ["O", "2c", 0.2865, 0.2126, 0.267], ["O", "2c", 0.7154, 0.291, 0.6954], ["O", "2c", 0.7848, 0.2871, 0.1919]], "relaxed_in": "r²SCAN", "starting_structure": "a calculated one from the Materials Project"}, "values": {"gap_slope_with_pressure_meV_per_GPa": null, "gap_slope_with_log_volume_eV": null, "least_direct_gap_slope_with_log_volume_eV": null, "hydrostatic_bulk_modulus_GPa": 170}, "ground_state": {"method": "r²SCAN", "program": "dft", "energy_above_hull_meV_per_atom": 11, "band_gap_eV": 2.73, "magnetic_order": "none"}, "notes_on_the_results": {"notes": ["With 2% less and more volume (steps of 0.02 in ln V), and the shape and atoms relaxed, the pressure changes by +3.63 and −3.16 GPa, which is a bulk modulus of 170 GPa. Each 1% of volume changes a by 0.38%, b by 0.27% and c by 0.35%, and the angles too.", "The r²SCAN gap changes by +8 meV when squeezed and by +8 meV when stretched. Those make no single slope. The squeezed side alone gives a dE/d ln V of −0.41 eV and the stretched side 0.41, and neither counts as a result.", "The least direct gap is given no slope, since the cell folds the bands of a smaller one.", "Its elastic constants give a hydrostatic bulk modulus of 161 GPa instead, so the modulus and any slopes are rough."]}, "run_times": {"this_property": ["r²SCAN relaxation in a fixed cell, 9 runs (20 atoms, 180 k-points): from 44 s (6 steps) to 73 s (7 steps) on 16 vCPUs (AMD EPYC), summing to 9.3 min.", "r²SCAN single point with band energies, 3 runs (20 atoms, 36 k-points, bands at 68 k-points): 13 to 18 s each on 16 vCPUs (AMD EPYC), summing to 47 s.", "Together these used 2.7 vCPU-hours."]}}